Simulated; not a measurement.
{"formula": "CaAl2", "space_group": "Fd-3m", "property": "relaxed structure and ground state", "method": {"name": "BLYP", "program": "dft", "in_general": "The crystal is relaxed with density functional theory in a plane-wave PAW code, using BLYP, a GGA functional, with spin. DFT starts from a learned potential's guess (PET-MAD or PET-OMat) where that lies near the starting structure, and from the starting structure too where the guess goes far. A few collinear magnetic orders are tried wherever a moment survives, and the relaxation keeps the starting symmetry unless such an order lowers it. All this is at 0 K, for perfectly ordered crystals, without zero-point energy, spin–orbit coupling, a Hubbard U or long-range dispersion forces."}, "values": {"volume_Å3_per_atom": 22.2, "density_g_per_cm3": 2.35, "formation_energy_eV_per_atom": -0.409, "band_gap_eV": 0.0, "magnetic_order": "none"}, "structure": {"origin_choice": 2, "cell": {"a": 8.106}, "sites": [["Ca", "8a", 0.125, 0.125, 0.125], ["Al", "16d", 0.5, 0.5, 0.5]], "relaxed_in": "BLYP", "starting_structure": "a measured one from the Crystallography Open Database", "before_relaxation": {"space_group": "Fd-3m", "origin_choice": 2, "cell": {"a": 8.02}, "sites": [["Ca", "8a", 0.125, 0.125, 0.125], ["Al", "16d", 0.5, 0.5, 0.5]]}}, "measured": ["Measured at an unlisted temperature: a = 8.020 Å (Zeitschrift für Kristallographie 100, 540, 1939; COD 1010450). Cells that old were often given in kX units, and so may be 0.2% too short. The relaxed volume is 3.2% larger."], "notes_on_the_results": {"notes": ["Relaxed CaAl₂: space group Fd-3m, 6 atoms in the primitive cell, 22.20 Å³ per atom, 2.35 g/cm³", "Neighbours: Ca has 12 Al at 3.36 Å and 4 Ca at 3.51 Å. Al has 6 Al at 2.87 Å and 6 Ca at 3.36 Å [icosahedron].", "Formation energy: −0.409 eV per atom, from fcc Ca (space group Fm-3m) and fcc Al (space group Fm-3m).", "Magnetism: no moments. No lower state came from starting with parallel or opposed spins.", "Band gap (BLYP): none, so it is a metal. The density of states at the Fermi level, averaged over about 0.1 eV, is 0.47 per eV per atom."]}, "run_times": {"this_calculation": ["BLYP single point, 9 runs: from 1 s (6 atoms, 6×6×6 k-mesh, spin-polarised, light settings) to 6 s (12 atoms, 108 k-points, spin-polarised, light settings) on 4 vCPUs, summing to 25 s.", "BLYP relaxation (6 atoms, 7×7×7 k-mesh, 4 steps): 6 s on 4 vCPUs (AMD EPYC).", "BLYP single point with band energies (6 atoms, 7×7×7 k-mesh, bands at 72 k-points): 2 s on 4 vCPUs (AMD EPYC).", "Together these used 2.2 vCPU-minutes."]}}